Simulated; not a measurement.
{"series": "A free film of a compound in the phase monoclinic (P2₁/c) with (-101) faces, 8 layers of cations thick, at its crystal's own lattice, with 1 × (O added as a peroxide) on each face of the cell", "what_changes": "the compound", "about": "These values are gathered from the members' own records, and the series may have further members that aren't given here. A pair of members is compared in the methods that have both. The methods disagree on it if two put it in opposite orders, each by more than any stated margin, and it's otherwise too close to tell if one is within that margin. Signs are counted likewise. A percentage is null where the mean size is within the margin. Agreement between methods doesn't show that they're right.", "quantities": [{"quantity": "the mean surface energy of its two faces, against free O2 at 0 K, in J/m²", "methods_and_checks": ["Single points, in VASP unless another code is named, on r²SCAN+rVV10 structures that the learned potential PET-MAD searched, at 0 K with static nuclei. One-shot HSE06 is HSE06's energy and levels on r²SCAN+rVV10's orbitals, without self-consistency. It hasn't been checked against measurements. A search with twice the effort, from another seed, found a lower form, by over 0.02 J/m², in 3 of 34 films with an ending or moved ions that keep their phase. The largest gain was 0.09 J/m², or 8% of their mean surface energy. The records give the forms so found, but a film with no such start may have missed as much."], "members": [{"member": "HfO2", "r²SCAN+rVV10": 1.886, "r²SCAN": 1.659, "PBEsol": 1.487, "LDA": 1.62, "one-shot HSE06": 1.533, "HSE06": 1.524}, {"member": "ZrO2", "r²SCAN+rVV10": 1.732, "r²SCAN": 1.54, "PBEsol": 1.379, "LDA": 1.499, "one-shot HSE06": 1.465, "HSE06": 1.458}, {"member": "Hf0.5Zr0.5O2", "r²SCAN+rVV10": 1.799, "r²SCAN": 1.591, "PBEsol": 1.427, "LDA": 1.531, "one-shot HSE06": 1.489, "HSE06": 1.479}], "agreement": {"margin": 0.02, "all methods": {"on_each_member's_sign": {"agree": 3, "disagree": 0}, "on_each_pair's_order": {"agree": 3, "disagree": 0}}, "r²SCAN against r²SCAN+rVV10": {"on_each_member's_sign": {"agree": 3, "disagree": 0}, "on_each_pair's_order": {"agree": 3, "disagree": 0}, "mean_difference": -0.209, "mean_absolute_difference_as_percent_of_the_mean_size": 11.6, "mean_absolute_difference_in_changes_between_members_as_percent_of_their_mean_size": 22.7}, "PBEsol against r²SCAN+rVV10": {"on_each_member's_sign": {"agree": 3, "disagree": 0}, "on_each_pair's_order": {"agree": 3, "disagree": 0}, "mean_difference": -0.375, "mean_absolute_difference_as_percent_of_the_mean_size": 20.7, "mean_absolute_difference_in_changes_between_members_as_percent_of_their_mean_size": 29.9}, "LDA against r²SCAN+rVV10": {"on_each_member's_sign": {"agree": 3, "disagree": 0}, "on_each_pair's_order": {"agree": 3, "disagree": 0}, "mean_difference": -0.256, "mean_absolute_difference_as_percent_of_the_mean_size": 14.2, "mean_absolute_difference_in_changes_between_members_as_percent_of_their_mean_size": 22.7}, "one-shot HSE06 against r²SCAN+rVV10": {"on_each_member's_sign": {"agree": 3, "disagree": 0}, "on_each_pair's_order": {"agree": 3, "disagree": 0}, "mean_difference": -0.31, "mean_absolute_difference_as_percent_of_the_mean_size": 17.2, "mean_absolute_difference_in_changes_between_members_as_percent_of_their_mean_size": 55.8}, "HSE06 against r²SCAN+rVV10": {"on_each_member's_sign": {"agree": 3, "disagree": 0}, "on_each_pair's_order": {"agree": 3, "disagree": 0}, "mean_difference": -0.319, "mean_absolute_difference_as_percent_of_the_mean_size": 17.6, "mean_absolute_difference_in_changes_between_members_as_percent_of_their_mean_size": 57.1}}}, {"quantity": "the film's energy over the compound's usual crystal, against free O2 at 0 K, in meV per cation", "methods_and_checks": ["Single points, in VASP unless another code is named, on r²SCAN+rVV10 structures that the learned potential PET-MAD searched, at 0 K with static nuclei. One-shot HSE06 is HSE06's energy and levels on r²SCAN+rVV10's orbitals, without self-consistency. It hasn't been checked against measurements. A search with twice the effort, from another seed, found a lower form, by over 0.02 J/m², in 3 of 34 films with an ending or moved ions that keep their phase. The largest gain was 0.09 J/m², or 8% of their mean surface energy. The records give the forms so found, but a film with no such start may have missed as much."], "members": [{"member": "HfO2", "r²SCAN+rVV10": 510.5, "r²SCAN": 449.0, "PBEsol": 402.3, "LDA": 438.3, "one-shot HSE06": 415.0, "HSE06": 412.4}, {"member": "ZrO2", "r²SCAN+rVV10": 478.2, "r²SCAN": 425.1, "PBEsol": 380.7, "LDA": 413.8, "one-shot HSE06": 404.3, "HSE06": 402.4}, {"member": "Hf0.5Zr0.5O2", "r²SCAN+rVV10": 491.6, "r²SCAN": 434.9, "PBEsol": 390.0, "LDA": 418.6, "one-shot HSE06": 406.9, "HSE06": 404.3}], "agreement": {"margin": 3.0, "all methods": {"on_each_member's_sign": {"agree": 3, "disagree": 0}, "on_each_pair's_order": {"agree": 2, "disagree": 0, "too_close_to_tell": 1}}, "r²SCAN against r²SCAN+rVV10": {"on_each_member's_sign": {"agree": 3, "disagree": 0}, "on_each_pair's_order": {"agree": 3, "disagree": 0}, "mean_difference": -57.1, "mean_absolute_difference_as_percent_of_the_mean_size": 11.6, "mean_absolute_difference_in_changes_between_members_as_percent_of_their_mean_size": 26.0}, "PBEsol against r²SCAN+rVV10": {"on_each_member's_sign": {"agree": 3, "disagree": 0}, "on_each_pair's_order": {"agree": 3, "disagree": 0}, "mean_difference": -102.0, "mean_absolute_difference_as_percent_of_the_mean_size": 20.8, "mean_absolute_difference_in_changes_between_members_as_percent_of_their_mean_size": 33.1}, "LDA against r²SCAN+rVV10": {"on_each_member's_sign": {"agree": 3, "disagree": 0}, "on_each_pair's_order": {"agree": 3, "disagree": 0}, "mean_difference": -69.9, "mean_absolute_difference_as_percent_of_the_mean_size": 14.2, "mean_absolute_difference_in_changes_between_members_as_percent_of_their_mean_size": 26.6}, "one-shot HSE06 against r²SCAN+rVV10": {"on_each_member's_sign": {"agree": 3, "disagree": 0}, "on_each_pair's_order": {"agree": 2, "disagree": 0, "too_close_to_tell": 1}, "mean_difference": -84.7, "mean_absolute_difference_as_percent_of_the_mean_size": 17.2, "mean_absolute_difference_in_changes_between_members_as_percent_of_their_mean_size": 66.9}, "HSE06 against r²SCAN+rVV10": {"on_each_member's_sign": {"agree": 3, "disagree": 0}, "on_each_pair's_order": {"agree": 2, "disagree": 0, "too_close_to_tell": 1}, "mean_difference": -87.1, "mean_absolute_difference_as_percent_of_the_mean_size": 17.6, "mean_absolute_difference_in_changes_between_members_as_percent_of_their_mean_size": 69.0}}}, {"quantity": "the film's gap, in eV", "methods_and_checks": ["Single points, in VASP unless another code is named, on r²SCAN+rVV10 structures that the learned potential PET-MAD searched, at 0 K with static nuclei. One-shot HSE06 is HSE06's energy and levels on r²SCAN+rVV10's orbitals, without self-consistency. The crystals' ionisation energies in HSE06, one-shot or self-consistent, against 9 from photoemission on oxides and GaN: 7% off on average (our mark is 10%), and 3 are too large in size; the changes between them are 71% off (mark 50%), and 24 of 27 go the right way. This missed our marks. A search with twice the effort, from another seed, found a lower form, by over 0.02 J/m², in 3 of 34 films with an ending or moved ions that keep their phase. The largest gain was 0.09 J/m², or 8% of their mean surface energy. The records give the forms so found, but a film with no such start may have missed as much. One-shot gaps are wider than self-consistent ones by 10% in TiO2, 32% in CeO2, and within 5% of them in our other compounds that had both."], "members": [{"member": "HfO2", "r²SCAN+rVV10": 3.65, "one-shot HSE06": 4.99, "HSE06": 4.83}, {"member": "ZrO2", "r²SCAN+rVV10": 3.18, "one-shot HSE06": 4.5, "HSE06": 4.34}, {"member": "Hf0.5Zr0.5O2", "r²SCAN+rVV10": 3.42, "one-shot HSE06": 4.76, "HSE06": 4.59}], "agreement": {"margin": 0.05, "all methods": {"on_each_member's_sign": {"agree": 3, "disagree": 0}, "on_each_pair's_order": {"agree": 3, "disagree": 0}}, "one-shot HSE06 against r²SCAN+rVV10": {"on_each_member's_sign": {"agree": 3, "disagree": 0}, "on_each_pair's_order": {"agree": 3, "disagree": 0}, "mean_difference": 1.33, "mean_absolute_difference_as_percent_of_the_mean_size": 39.0, "mean_absolute_difference_in_changes_between_members_as_percent_of_their_mean_size": 4.3}, "HSE06 against r²SCAN+rVV10": {"on_each_member's_sign": {"agree": 3, "disagree": 0}, "on_each_pair's_order": {"agree": 3, "disagree": 0}, "mean_difference": 1.17, "mean_absolute_difference_as_percent_of_the_mean_size": 34.2, "mean_absolute_difference_in_changes_between_members_as_percent_of_their_mean_size": 4.3}}}, {"quantity": "the crystal's ionisation energy through the film's faces, as their mean, in eV", "methods_and_checks": ["Single points, in VASP unless another code is named, on r²SCAN+rVV10 structures that the learned potential PET-MAD searched, at 0 K with static nuclei. One-shot HSE06 is HSE06's energy and levels on r²SCAN+rVV10's orbitals, without self-consistency. The crystals' ionisation energies in HSE06, one-shot or self-consistent, against 9 from photoemission on oxides and GaN: 7% off on average (our mark is 10%), and 3 are too large in size; the changes between them are 71% off (mark 50%), and 24 of 27 go the right way. This missed our marks. A search with twice the effort, from another seed, found a lower form, by over 0.02 J/m², in 3 of 34 films with an ending or moved ions that keep their phase. The largest gain was 0.09 J/m², or 8% of their mean surface energy. The records give the forms so found, but a film with no such start may have missed as much. One-shot gaps are wider than self-consistent ones by 10% in TiO2, 32% in CeO2, and within 5% of them in our other compounds that had both."], "members": [{"member": "HfO2", "r²SCAN+rVV10": 8.37, "one-shot HSE06": 9.1, "HSE06": 9.18}, {"member": "ZrO2", "r²SCAN+rVV10": 7.63, "one-shot HSE06": 8.36, "HSE06": 8.39}, {"member": "Hf0.5Zr0.5O2", "r²SCAN+rVV10": 7.69, "one-shot HSE06": 8.43, "HSE06": 8.46}], "agreement": {"margin": 0.05, "all methods": {"on_each_member's_sign": {"agree": 3, "disagree": 0}, "on_each_pair's_order": {"agree": 3, "disagree": 0}}, "one-shot HSE06 against r²SCAN+rVV10": {"on_each_member's_sign": {"agree": 3, "disagree": 0}, "on_each_pair's_order": {"agree": 3, "disagree": 0}, "mean_difference": 0.733, "mean_absolute_difference_as_percent_of_the_mean_size": 9.3, "mean_absolute_difference_in_changes_between_members_as_percent_of_their_mean_size": 1.4}, "HSE06 against r²SCAN+rVV10": {"on_each_member's_sign": {"agree": 3, "disagree": 0}, "on_each_pair's_order": {"agree": 3, "disagree": 0}, "mean_difference": 0.78, "mean_absolute_difference_as_percent_of_the_mean_size": 9.9, "mean_absolute_difference_in_changes_between_members_as_percent_of_their_mean_size": 6.8}}}, {"quantity": "the energy of the change from the bare film, against free O2 at 0 K, in eV for each (O added as a peroxide)", "methods_and_checks": ["Single points, in VASP unless another code is named, on r²SCAN+rVV10 structures that the learned potential PET-MAD searched, at 0 K with static nuclei. One-shot HSE06 is HSE06's energy and levels on r²SCAN+rVV10's orbitals, without self-consistency. It hasn't been checked against measurements. A search with twice the effort, from another seed, found a lower form, by over 0.02 J/m², in 3 of 34 films with an ending or moved ions that keep their phase. The largest gain was 0.09 J/m², or 8% of their mean surface energy. The records give the forms so found, but a film with no such start may have missed as much."], "members": [{"member": "HfO2", "r²SCAN+rVV10": 0.078, "r²SCAN": 0.094, "PBEsol": -0.019, "LDA": -0.203, "one-shot HSE06": 0.131, "HSE06": 0.123}, {"member": "ZrO2", "r²SCAN+rVV10": 0.173, "r²SCAN": 0.165, "PBEsol": 0.083, "LDA": -0.039, "one-shot HSE06": 0.215, "HSE06": 0.201}, {"member": "Hf0.5Zr0.5O2", "r²SCAN+rVV10": 0.158, "r²SCAN": 0.138, "PBEsol": 0.052, "LDA": -0.102, "one-shot HSE06": 0.163, "HSE06": 0.149}], "agreement": {"margin": 0.03, "all methods": {"on_each_member's_sign": {"agree": 0, "disagree": 3}, "on_each_pair's_order": {"agree": 1, "disagree": 0, "too_close_to_tell": 2}}, "r²SCAN against r²SCAN+rVV10": {"on_each_member's_sign": {"agree": 3, "disagree": 0}, "on_each_pair's_order": {"agree": 2, "disagree": 0, "too_close_to_tell": 1}, "mean_difference": -0.004, "mean_absolute_difference_as_percent_of_the_mean_size": 10.8, "mean_absolute_difference_in_changes_between_members_as_percent_of_their_mean_size": 37.9}, "PBEsol against r²SCAN+rVV10": {"on_each_member's_sign": {"agree": 2, "disagree": 0, "too_close_to_tell": 1}, "on_each_pair's_order": {"agree": 2, "disagree": 0, "too_close_to_tell": 1}, "mean_difference": -0.0977, "mean_absolute_difference_as_percent_of_the_mean_size": 71.6, "mean_absolute_difference_in_changes_between_members_as_percent_of_their_mean_size": 16.8}, "LDA against r²SCAN+rVV10": {"on_each_member's_sign": {"agree": 0, "disagree": 3}, "on_each_pair's_order": {"agree": 2, "disagree": 0, "too_close_to_tell": 1}, "mean_difference": -0.251, "mean_absolute_difference_as_percent_of_the_mean_size": 184.1, "mean_absolute_difference_in_changes_between_members_as_percent_of_their_mean_size": 72.6}, "one-shot HSE06 against r²SCAN+rVV10": {"on_each_member's_sign": {"agree": 3, "disagree": 0}, "on_each_pair's_order": {"agree": 2, "disagree": 0, "too_close_to_tell": 1}, "mean_difference": 0.0333, "mean_absolute_difference_as_percent_of_the_mean_size": 24.4, "mean_absolute_difference_in_changes_between_members_as_percent_of_their_mean_size": 50.5}, "HSE06 against r²SCAN+rVV10": {"on_each_member's_sign": {"agree": 3, "disagree": 0}, "on_each_pair's_order": {"agree": 1, "disagree": 0, "too_close_to_tell": 2}, "mean_difference": 0.0213, "mean_absolute_difference_as_percent_of_the_mean_size": 20.0, "mean_absolute_difference_in_changes_between_members_as_percent_of_their_mean_size": 56.8}}}, {"quantity": "the mean surface stress, in N/m", "methods_and_checks": ["Single points, in VASP unless another code is named, on r²SCAN+rVV10 structures that the learned potential PET-MAD searched, at 0 K with static nuclei. One-shot HSE06 is HSE06's energy and levels on r²SCAN+rVV10's orbitals, without self-consistency. It hasn't been checked against measurements. A search with twice the effort, from another seed, found a lower form, by over 0.02 J/m², in 3 of 34 films with an ending or moved ions that keep their phase. The largest gain was 0.09 J/m², or 8% of their mean surface energy. The records give the forms so found, but a film with no such start may have missed as much."], "members": [{"member": "HfO2", "r²SCAN+rVV10": 1.42}, {"member": "ZrO2", "r²SCAN+rVV10": 1.42}, {"member": "Hf0.5Zr0.5O2", "r²SCAN+rVV10": 0.54}]}]}